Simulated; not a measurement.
{"formula": "Pa3Be2Si4", "space_group": "C2/m", "property": "plasma frequency and Fermi velocity", "method": {"name": "r²SCAN", "program": "The DFT code and BoltzTraP2 26.3.1", "known_error": "In our tests on 28 metals, its plasma frequencies missed the measured ones by 13% in the median and were mostly too high, most of all in the magnets Fe and FeSn, at 1.7 and 2.6 times the measured."}, "notes": ["BoltzTraP2 interpolated the bands from 7677 irreducible k-points. The sums over the Fermi surface are at 300 K, without spin–orbit coupling. The plasma frequency is Drude's, unscreened. All electrons are taken to have one mean free path λ, which isn't calculated. Correlations that make electrons heavier are left out.", "In reality an actinide's 5f bands are much changed by spin–orbit coupling and by correlation, which are left out, so these figures are only a rough guide wherever those bands reach the Fermi level.", "The remaining notes are on the crystal's structure and ground state.", "Few compounds of Pa have been made, so a missing competing phase is likelier than usual.", "DFT can miss strong correlation in the 5f bands of protactinium, so the real states at the Fermi level may be quite different."], "structure": {"cell": {"a": 10.573, "b": 3.854, "c": 7.825, "beta": 97.44}, "sites": [["Pa", "2a", 0, 0, 0], ["Pa", "4i", 0.3344, 0, 0.3342], ["Be", "4i", 0.3897, 0, 0.7174], ["Si", "4i", 0.0596, 0, 0.3837], ["Si", "4i", 0.2829, 0, 0.9345]], "relaxed_in": "r²SCAN", "starting_structure": "a calculated one from the Alexandria database"}, "values": {"plasma_frequency_eV": 3.12, "rms_fermi_velocity_1e5_m_per_s": 2.9, "resistivity_times_mean_free_path_1e-16_ohm_m2": 15.8, "lowest_plasma_frequency_eV": 2.77, "highest_plasma_frequency_eV": 3.31, "resistivity_times_mean_free_path_along_best_axis_1e-16_ohm_m2": 14.4, "resistivity_times_mean_free_path_along_worst_axis_1e-16_ohm_m2": 19.1}, "ground_state": {"method": "r²SCAN", "program": "dft", "energy_above_hull_meV_per_atom": 0, "magnetic_order": "none"}, "notes_on_the_results": {"notes": ["The plasma frequency is 3.31 eV along b, 3.25 at 17° from c and 2.77 at 17° from the normal to the bc plane, with a root mean square of 3.12. On their own k-mesh, these sums have 0.78 states per eV and atom at the Fermi level.", "The resistivity times λ is 14.4 × 10⁻¹⁶ Ω m² along b, 14.6 at 16° from c and 19.1 at 16° from the normal to the bc plane, with a harmonic mean of 15.8."]}, "run_times": {"this_property": ["r²SCAN single point with band energies, 13 runs (9 atoms, 300 k-points): from 10 s (bands at 320 k-points) to 57 s (bands at 1,919 k-points) on 16 vCPUs (Intel Xeon), summing to 5.5 min.", "BoltzTraP2, band interpolation and Boltzmann transport, 4 runs (9 atoms, 7 bands): from 4 s (132 irreducible k-points) to 34 s (2,664 irreducible k-points) on 4 vCPUs (AMD EPYC), summing to 47 s.", "BoltzTraP2, band interpolation and Boltzmann transport (9 atoms, 7 bands, 7,677 irreducible k-points): 2.7 min on 32 vCPUs (AMD EPYC).", "Together these used 3.0 vCPU-hours."]}}